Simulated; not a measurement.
{"step": "RuH* + H* → Ru* + H2*", "face": "RuAl(100)", "about": "Part of a network of reactions for the thermal atomic layer deposition of RuAl on itself. The slab was cut from the crystal at rev-vdW-DF2's lattice (a = 2.993 Å), and is 8.8 Å thick, with its lowest 57% of atoms held and Al outermost. In rev-vdW-DF2 it had the lowest surface energy of 8 endings of 5 low-index faces that aren't polar, each in its smallest cell, at chemical potentials midway between those of the film's equilibria with its two neighbouring solids. In rev-vdW-DF2's tests of this slab with Cl, CO and an adatom, a finer k-mesh than the energies' moved an energy of adsorption by up to 0.02 eV (0.9%), a wider cell (where the site was the same) by 0.02 eV (0.9%), and more held layers by 0.02 eV (1.2%), where the percentages are of those energies' mean size.", "method": "Plane-wave PAW DFT in our DFT code. rev-vdW-DF2 made the structures and vibrations, from starts that learned potentials proposed, and r²SCAN+rVV10, optB88-vdW and RPBE are single points on those structures. optB88-vdW is close kin to rev-vdW-DF2, so their agreement shows little, and RPBE has no dispersion, so it binds large fragments too weakly. A star marks what is adsorbed. Each fragment is alone in its cell on a clean face, where a film that grows is crowded and rough. Energies are electronic, with no zero-point energy unless they say so. The slab is Al48Ru36, with its lowest 48 atoms held, in a cell of 1.07 nm² by 30 Å, with a dipole correction. Its k-mesh is 2×2 shifted for structures and 3×3 for energies, which are extrapolated from a Gaussian smearing of 0.2 eV. Each energy had a search for lower electronic states. rev-vdW-DF2's also tested for a magnet, and the other methods have spin only where it found one. Wavenumbers are with the slab held still, so by the reduced mass the stretch of a bond to one of its atoms is too low, by up to about half where that atom is much the lighter. Reactants and products are each at their lowest found, and apart, from runs that aren't among those timed here. For a metal complex that any cycle doses, a whole silane, H2, O2, O3 and N2O, that is only among the forms in which it lands from the gas. Atoms count as bonded within 1.22 times the sum of their covalent radii plus 0.1 Å, and hollows of different stacking aren't told apart.", "search": "The learned potential PET-MAD began 36 scans and 80 guesses with the bonds half made, and refined the lowest. Another learned potential climbed from 32 copies of the lowest tops. DFT tried 2 of the lowest paths, and a lower one may exist. Moves between sites and conformers are taken to be faster than the step. One calculator jumped between all these structures, which is the likely cause of any warning on its trajectory's energy.", "known_errors": ["Against 15 barriers of small molecules on Ru, Rh, Ir and NiAl, derived from measurements (three are those of functionals that match molecular beams, one of them RPBE), the mean absolute error was 0.41 eV (46% of the mean size) in rev-vdW-DF2, 0.50 (55%) in r²SCAN+rVV10, 0.35 (39%) in optB88-vdW and 0.16 (18%) in RPBE. On average rev-vdW-DF2 put the 7 from the gas 0.56 eV (77%) too low, the 5 splittings on the surface 0.29 eV (31%) too low and the 3 recombinations 0.28 eV (22%) too high. In rev-vdW-DF2, 29 differences between them of over 0.2 eV (0.87 on average) were 58% off, and 86% had the right sign. So rev-vdW-DF2 missed our pass mark (0.2 eV and 25%, with differences under 50% off and 85% right in sign). RPBE met it. Trends between faces are barely tested. No measured case had a halogen, a precursor or a large ligand, or was on Mo or a silicide.", "In all 26 whole reactions that were checked against tabulated enthalpies (of metal halides, carbonyls and RuO₄), all four methods put the way from the gaseous precursor to the film too far uphill, by a mean 1.6 to 1.9 eV a molecule (47% to 57% of the mean size). Their spread doesn't show this error, and how it's shared among the steps is unknown.", "A random 162 steps were searched again on PET-MAD alone, about three times as hard and from another seed. In rev-vdW-DF2 its top was over 0.1 eV lower (about 14% of a typical barrier) in 24, and that much higher in 11. Only 10 of the lower ones were converged saddles that lead to the products, and those were at most 0.5 eV lower.", "As a test of the program alone, VASP made r²SCAN+rVV10 single points on the same structures for 1099 steps of smaller fragments without spin. Its barriers differed from our DFT code's by a mean 0.004 eV (0.6% of their mean size), and by at most 0.03."], "outcome": "The top is a saddle that was converged on DFT's forces, with a negative curvature along its mode. DFT relaxations from its two sides gave the structures before and after it. Those could stop at 0.05 eV/Å, so either may be a shelf and no true minimum. It's the highest point of a path of several stages, not all of which DFT followed.", "top_above_the_reactants_eV": {"rev-vdW-DF2": 0.03, "r²SCAN+rVV10": -0.03, "optB88-vdW": 0.12, "RPBE": 0.07, "range": "0.15 eV, of values near zero (0.15 eV without RPBE)"}, "reaction_energy_eV": {"rev-vdW-DF2": 0.58, "r²SCAN+rVV10": 0.64, "optB88-vdW": 0.58, "RPBE": 0.49, "range": "0.15 eV, 26% of their mean size (0.06 eV without RPBE)", "signs": "agree"}, "rates": {"about": "By transition-state theory, at kT/h over the highest in free energy of the top and the two sides, with no tunnelling, diffusion or count of equivalent paths. Where two fragments meet, a constant is per site, and is to be multiplied by both coverages. The adsorbate's atoms vibrate harmonically on a rigid slab, with imaginary modes and those under 50 cm⁻¹ raised to that, which understates the entropy of what is loosely bound.", "°C": [200, 300, 400], "forward": {"rev-vdW-DF2_zero_point_change_to_the_top_eV": -0.05, "rev-vdW-DF2_prefactor_over_the_top_at_300_°C_per_s": "5.2e+13", "log10_rate_constant_per_s": {"rev-vdW-DF2": [9.2, 10.5, 11.4], "r²SCAN+rVV10": [8.5, 9.9, 10.9], "optB88-vdW": [9.2, 10.5, 11.4], "RPBE": [10.2, 11.3, 12.1], "range": [1.7, 1.4, 1.2], "range_without_RPBE": [0.7, 0.6, 0.5]}}, "backward": "In every method its free energy only falls, so it's at the theory's ceiling of kT/h, about 1e13 per s."}, "in_rev-vdW-DF2": {"apart": {"RuH*": "Ru to 4 Al and 1 Ru", "H*": "H to 1 Al", "Ru*": "Ru to 4 Al and 1 Ru", "H2*": "no bond to the slab"}, "along_the_path": {"before": {"eV_against_the_top_on_the_structures_mesh": -0.13, "parting_Ru1–H2_Å": 1.65, "forming_H2–H3_Å": 2.04, "bonded": "Ru to 4 Al and 1 Ru"}, "top": {"eV_against_the_top_on_the_structures_mesh": 0.0, "parting_Ru1–H2_Å": 1.68, "forming_H2–H3_Å": 1.25, "bonded": "Ru to 4 Al and 1 Ru"}, "after": {"eV_against_the_top_on_the_structures_mesh": -0.22, "parting_Ru1–H2_Å": 1.78, "forming_H2–H3_Å": 0.87, "bonded": "Ru to 4 Al and 1 Ru"}}, "at_the_top": {"bonds_to_the_slab_Å": {"Ru1–Al(s)": [2.48, 2.48, 2.54, 2.54], "Ru1–Ru(s)": [3.05]}, "own_bonds_Å": {"Ru1–H2": 1.68, "Ru1–H3": 1.62}, "bader_charge_e": -1.87, "bader_charges_e": {"Ru1": -1.62, "H2": -0.17, "H3": -0.08}, "work_function_eV": {"clean": 3.36, "with_it": 4.13}, "d_band_centre_of_the_bonded_atoms_when_clean_eV": -1.24, "largest_move_of_a_slab_atom_Å": 0.2, "wavenumbers_cm-1": "740i 37i 100 161 170 208 449 1765 1957", "structure_Å": "Ru1 0.00 0.00 1.61; H2 0.27 0.48 3.20; H3 0.78 1.22 2.33; Ru(s) 0.01 0.01 -1.44; Al(s) 1.97 0.41 0.15; Al(s) -2.00 -0.33 0.08; Al(s) 0.46 -1.98 0.08; Al(s) -0.38 1.97 0.15"}}, "notes": ["In rev-vdW-DF2, r²SCAN+rVV10, optB88-vdW, RPBE the top lies below the reactants or the products, so the barrier is only the rise to the higher of those."], "run_times": ["a search for a fragment's poses with the learned potential PET-MAD (86 atoms): 172 s on 16 vCPUs (Intel Xeon).", "a search for a step's saddles with the learned potential PET-MAD (87 atoms): 3,126 s on 16 vCPUs (AMD EPYC).", "rev-vdW-DF2 search for a saddle and its ends in our DFT code, with the learned potential PET-MAD choosing the steps (87 atoms): 2,984 s on 16 vCPUs (AMD EPYC).", "rev-vdW-DF2 relaxation of a slab in our DFT code (84 atoms): 28 s on 16 vCPUs (AMD EPYC).", "rev-vdW-DF2 single point on a slab in our DFT code, with a search for lower electronic states, 3 runs (84 to 87 atoms): 17 to 245 s each on 16 vCPUs (AMD EPYC).", "r²SCAN+rVV10 single point on a slab in our DFT code, with a search for lower electronic states, 2 runs (84 to 87 atoms): 121 to 123 s each on 16 vCPUs (AMD EPYC).", "optB88-vdW single point on a slab in our DFT code, with a search for lower electronic states, 2 runs (84 to 87 atoms): 42 to 52 s each on 16 vCPUs (AMD EPYC).", "RPBE single point on a slab in our DFT code, with a search for lower electronic states, 2 runs (84 to 87 atoms): 26 to 50 s each on 16 vCPUs (AMD EPYC, Intel Xeon).", "searches for saddles and their ends with a learned potential, and not DFT (87 atoms): 24 s on one shared H100.", "rev-vdW-DF2 force constants of an adsorbate by finite differences in our DFT code (87 atoms): 351 s on 16 vCPUs (AMD EPYC)."]}